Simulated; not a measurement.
{"material": "amorphous SiO₂/largely crystalline HfO₂ with an oxide layer of B", "family": "dipole layers between amorphous silica and largely crystalline hafnia", "design": {"dopant": "B", "codopant": null, "share": 50}, "added_cations_1e14_per_cm2": {"B": 7.26}, "method": "Learned potentials made this structure. NEP89 quenched the two films, and PET-MAD relaxed them, and then, with every mass set to 25 u, melted the middle of the stack at 5000 K, held it at 3200 K for 4.5 ps, cooled it to 1400 K in 9 ps and then to 100 K, and relaxed it. r²SCAN at 500 eV (PAW, Γ point, dipole correction) then relaxed it for up to 12 steps, towards 0.12 eV/Å. Atoms tagged 0 stayed where the potentials put them, and those tagged 2 moved as one body. A threshold shift is the vacuum step of a blank, which is the same stack with a layer of HfO₂, less this stack's.", "check_against_measurements": "This method missed its check: for six elements, differences between mean shifts were 0.32 V off, where 0.25 was allowed and predicting no change gives 0.44. That supports a large change's direction, and not its size. The other quantities are unchecked. No measured shift was compared for B.", "limits": "There is no silicon channel, gate metal or fixed charge, and the layer was put at the interface by hand. The potentials have no explicit long-range electrostatics. PET-MAD's energies favour large dipoles more than r²SCAN's do, so it probably exaggerates differences between layers. The slab's free faces can set its gap.", "note": "This is one small glass. Its step scatters by about 0.8 V from glass to glass, so only the mean of many is a prediction. A state's shares are as the DFT code divides it among the atoms, and another division would give other shares.", "caution": "Some of these results are doubtful; see the notes after them.", "zero_of_the_shifts": "The blank only adds HfO₂ to HfO₂, which should shift nothing, yet its vacuum step lies 0.26 ± 0.05 V from that of the stack with no layer, for an unknown cause. So the zero of these shifts is unsure by about that much, and those from the blank were mostly more negative than the measured ones. This layer's mean shift is negative from the blank and positive from the stack with no layer, so the calculation doesn't show which way it moves a threshold.", "threshold_shift_of_all_cells_V": {"mean": -0.07, "standard_error": 0.08, "cells": 127, "mean_from_the_stack_with_no_layer": 0.189}, "r2SCAN": {"vacuum_step_hafnia_less_silica_eV": -1.421, "slab_gap_eV": 4.151, "highest_filled_state_shares": {"O": 0.94, "Si": 0.01, "Hf": 0.04, "B": 0.01}, "lowest_empty_state_shares": {"O": 0.4, "Si": 0.0, "Hf": 0.58, "B": 0.02}, "threshold_shift_V": -0.419, "largest_force_left_eV_per_angstrom": 0.113, "dopants": {"B": {"effective_coordination_number": 2.97, "oxygen_bond_angstrom": 1.369, "share_of_its_oxygens_on_Si": 0.26, "share_of_its_oxygens_on_Hf": 0.7}}, "Si_O_Si_bridges": 44, "oxygens_on_one_Si": 8, "O_O_bonds": 0}, "structure_from_the_learned_potentials": {"cell_angstrom": [10.5, 10.5, 29.0], "elements": "O Si O Si O O Si Si O Si O Si O O O O Si O O O O Si Si O O O Si O O O O O Si O O O O Si O O O O Si O O Si Si Si O O O Si O O Si O O O O O O Si Si O O O O O Si Si Si Si O Hf O O Hf O O O Hf Hf O O O Hf O Hf O Hf O O Hf O O O O Hf O O O O O Hf Hf O O Hf Hf O O Hf Hf O Hf O O Hf O O O O O O O O Hf O Hf O Hf O O O O O O Hf O O O Hf Hf Hf B B O O O O O O B B O O B B O B O B O O", "tags": "00111000011111000101011110011001010101110110101111110011011000000000001111222222211212111121222212111111212122222222212111122221112212121111211111111111111111111111", "positions_angstrom": [[10.264, 2.8, 5.586], [2.263, 7.018, 7.131], [1.445, 4.221, 11.271], [8.362, 1.72, 11.225], [3.541, 8.652, 10.738], [3.798, 2.827, 8.376], [10.419, 5.594, 7.626], [8.931, 3.667, 6.095], [3.517, 6.931, 6.128], [6.089, 7.978, 13.362], [5.475, 1.958, 9.934], [4.003, 2.604, 9.945], [7.657, 5.438, 12.587], [7.585, 0.589, 10.384], [2.628, 7.058, 8.711], [5.298, 7.05, 7.952], [6.586, 6.3, 8.544], [8.875, 1.248, 12.767], [7.691, 7.498, 8.609], [8.773, 6.811, 10.81], [1.378, 5.684, 6.948], [8.596, 1.866, 14.296], [4.123, 9.585, 11.926], [9.408, 2.316, 10.105], [0.693, 0.102, 11.119], [4.754, 1.205, 6.434], [3.985, 2.627, 6.771], [7.528, 3.058, 11.633], [2.31, 9.99, 18.251], [5.816, 10.239, 8.405], [1.142, 0.468, 6.217], [4.763, 8.91, 13.245], [9.658, 3.0, 8.657], [2.961, 0.108, 12.464], [2.437, 2.69, 6.223], [2.794, 1.623, 10.407], [10.167, 6.987, 8.403], [7.29, 6.341, 11.296], [4.014, 3.884, 10.935], [1.765, 3.901, 15.361], [7.506, 3.908, 5.309], [1.086, 8.038, 10.56], [6.043, 0.452, 9.884], [3.308, 9.922, 7.527], [9.93, 3.938, 12.341], [5.055, 7.336, 6.364], [0.472, 9.449, 10.029], [9.063, 7.596, 9.423], [6.529, 5.659, 10.032], [8.248, 3.443, 14.163], [9.409, 9.12, 9.794], [2.899, 4.726, 11.774], [1.452, 8.335, 6.623], [1.031, 9.946, 8.623], [2.577, 7.448, 10.291], [5.348, 10.257, 11.143], [5.306, 8.948, 6.141], [2.987, 6.252, 11.279], [6.272, 7.447, 11.827], [5.923, 6.235, 5.499], [10.247, 4.506, 8.809], [1.723, 9.815, 7.201], [6.281, 4.722, 6.07], [6.855, 5.044, 7.559], [4.933, 3.802, 6.142], [8.547, 2.899, 7.478], [9.44, 5.187, 6.405], [0.447, 2.175, 8.071], [0.943, 2.064, 6.502], [4.836, 10.209, 7.099], [1.915, 1.034, 11.631], [8.355, 4.01, 12.662], [5.894, 5.075, 18.082], [0.925, 3.734, 17.178], [0.568, 6.414, 23.628], [0.562, 8.855, 23.689], [9.317, 2.467, 23.266], [2.313, 6.463, 21.669], [4.063, 6.412, 23.626], [2.314, 1.215, 21.685], [2.313, 7.709, 23.258], [5.381, 6.626, 19.259], [7.286, 1.186, 14.947], [9.314, 9.188, 21.876], [0.766, 7.657, 19.481], [5.816, 2.467, 23.267], [5.721, 0.2, 17.768], [5.675, 1.168, 19.496], [5.823, 6.816, 14.431], [2.247, 6.144, 19.55], [5.811, 6.467, 21.668], [6.733, 8.128, 19.44], [0.566, 5.05, 22.151], [2.314, 3.933, 21.87], [7.565, 8.856, 23.691], [0.565, 3.612, 23.685], [7.411, 2.403, 19.485], [9.314, 7.711, 23.259], [9.711, 0.475, 17.622], [4.159, 10.423, 20.127], [3.55, 7.605, 19.024], [5.073, 7.282, 17.166], [0.44, 0.254, 19.951], [9.469, 6.486, 19.618], [4.064, 10.302, 22.167], [9.616, 3.123, 18.35], [9.317, 6.463, 21.672], [2.581, 1.108, 19.488], [7.566, 10.303, 22.169], [5.816, 3.938, 21.872], [7.566, 1.17, 23.644], [2.315, 2.465, 23.267], [0.564, 10.302, 22.168], [9.318, 3.933, 21.868], [7.568, 5.05, 22.148], [0.568, 1.168, 23.644], [4.062, 8.854, 23.687], [9.235, 1.492, 19.443], [4.066, 1.168, 23.643], [4.162, 2.309, 19.234], [4.055, 4.575, 15.478], [7.043, 2.718, 16.787], [4.022, 5.305, 20.078], [5.816, 9.192, 21.88], [7.568, 3.612, 23.682], [5.815, 1.219, 21.685], [5.814, 7.71, 23.258], [1.854, 5.278, 17.827], [5.523, 5.726, 16.025], [5.189, 1.524, 15.882], [4.064, 5.049, 22.15], [2.313, 9.188, 21.876], [7.798, 5.298, 19.922], [9.315, 1.214, 21.686], [8.989, 8.501, 18.982], [7.563, 6.415, 23.622], [8.588, 7.414, 16.258], [0.44, 9.289, 18.404], [0.436, 5.192, 20.084], [2.732, 7.391, 15.477], [4.064, 3.61, 23.683], [7.669, 4.034, 18.161], [9.184, 8.366, 14.706], [3.36, 8.448, 17.094], [2.916, 4.344, 14.753], [4.986, 0.384, 16.617], [7.577, 5.255, 16.209], [4.122, 9.956, 16.173], [1.687, 2.292, 18.141], [2.996, 4.554, 13.368], [7.542, 8.645, 13.685], [9.269, 5.636, 17.703], [9.691, 0.652, 16.245], [7.755, 8.982, 19.393], [1.06, 8.323, 16.723], [1.132, 2.203, 12.458], [1.416, 7.691, 15.491], [8.491, 6.14, 16.66], [7.704, 10.319, 19.873], [0.65, 3.429, 12.028], [0.486, 7.529, 14.512], [6.516, 1.863, 15.897], [9.727, 1.851, 15.555], [9.636, 10.057, 15.465]]}, "structure_after_r2SCAN": {"cell_angstrom": [10.5, 10.5, 29.0], "elements": "O Si O Si O O Si Si O Si O Si O O O O Si O O O O Si Si O O O Si O O O O O Si O O O O Si O O O O Si O O Si Si Si O O O Si O O Si O O O O O O Si Si O O O O O Si Si Si Si O Hf O O Hf O O O Hf Hf O O O Hf O Hf O Hf O O Hf O O O O Hf O O O O O Hf Hf O O Hf Hf O O Hf Hf O Hf O O Hf O O O O O O O O Hf O Hf O Hf O O O O O O Hf O O O Hf Hf Hf B B O O O O O O B B O O B B O B O B O O", "tags": "00111000011111000101011110011001010101110110101111110011011000000000001111222222211212111121222212111111212122222222212111122221112212121111211111111111111111111111", "positions_angstrom": [[10.264, 2.8, 5.586], [2.263, 7.018, 7.131], [1.432, 4.168, 10.988], [8.349, 1.687, 11.162], [3.429, 8.713, 10.687], [3.798, 2.827, 8.376], [10.419, 5.594, 7.626], [8.931, 3.667, 6.095], [3.517, 6.931, 6.128], [5.807, 7.745, 13.248], [5.459, 1.94, 9.962], [3.995, 2.6, 9.938], [7.675, 5.414, 12.599], [7.559, 0.564, 10.342], [2.628, 7.058, 8.711], [5.298, 7.05, 7.952], [6.586, 6.3, 8.544], [8.958, 1.16, 12.616], [7.691, 7.498, 8.609], [8.731, 6.87, 10.846], [1.378, 5.684, 6.948], [8.547, 1.718, 14.107], [4.041, 9.607, 11.89], [9.394, 2.3, 10.076], [0.687, 0.082, 11.104], [4.754, 1.205, 6.434], [3.985, 2.627, 6.771], [7.537, 3.016, 11.656], [1.759, 9.441, 17.968], [5.816, 10.239, 8.405], [1.142, 0.468, 6.217], [4.586, 8.8, 13.167], [9.658, 3.0, 8.657], [2.934, 0.172, 12.451], [2.437, 2.69, 6.223], [2.782, 1.615, 10.365], [10.167, 6.987, 8.403], [7.27, 6.287, 11.279], [4.014, 3.891, 10.914], [1.378, 3.453, 15.036], [7.506, 3.908, 5.309], [1.016, 8.007, 10.544], [6.011, 0.433, 9.888], [3.308, 9.922, 7.527], [9.946, 4.058, 12.153], [5.055, 7.336, 6.364], [0.45, 9.442, 10.014], [9.06, 7.601, 9.425], [6.611, 5.561, 9.988], [8.464, 3.34, 14.102], [9.388, 9.135, 9.767], [2.81, 4.704, 11.651], [1.452, 8.335, 6.623], [1.031, 9.946, 8.623], [2.523, 7.454, 10.28], [5.32, 10.217, 11.14], [5.306, 8.948, 6.141], [2.945, 6.258, 11.262], [6.103, 7.292, 11.709], [5.923, 6.235, 5.499], [10.247, 4.506, 8.809], [1.723, 9.815, 7.201], [6.281, 4.722, 6.07], [6.855, 5.044, 7.559], [4.933, 3.802, 6.142], [8.547, 2.899, 7.478], [9.44, 5.187, 6.405], [0.447, 2.175, 8.071], [0.943, 2.064, 6.502], [4.836, 10.209, 7.099], [1.881, 1.059, 11.584], [8.417, 3.993, 12.618], [5.38, 4.63, 17.766], [0.404, 3.101, 16.77], [-0.015, 5.893, 23.304], [-0.02, 8.334, 23.366], [8.734, 1.947, 22.943], [1.731, 5.942, 21.346], [3.48, 5.892, 23.303], [1.732, 0.694, 21.362], [1.731, 7.188, 22.935], [4.836, 6.117, 18.992], [7.127, 1.052, 14.46], [8.731, 8.667, 21.552], [0.211, 7.095, 19.076], [5.234, 1.946, 22.943], [5.289, -0.18, 17.421], [5.103, 0.686, 19.18], [5.378, 6.512, 14.173], [1.678, 5.569, 19.202], [5.228, 5.946, 21.345], [6.238, 7.575, 19.204], [-0.016, 4.529, 21.827], [1.732, 3.412, 21.546], [6.983, 8.335, 23.368], [-0.018, 3.091, 23.362], [6.839, 1.905, 19.155], [8.732, 7.19, 22.936], [9.138, -0.06, 17.34], [3.599, 9.899, 19.782], [2.982, 7.046, 18.705], [4.654, 6.937, 16.947], [-0.118, -0.281, 19.629], [8.895, 5.984, 19.314], [3.482, 9.781, 21.844], [9.091, 2.589, 18.089], [8.735, 5.942, 21.349], [2.01, 0.57, 19.174], [6.983, 9.782, 21.846], [5.234, 3.417, 21.548], [6.983, 0.649, 23.32], [1.732, 1.944, 22.944], [-0.018, 9.781, 21.844], [8.736, 3.412, 21.544], [6.985, 4.529, 21.825], [-0.015, 0.647, 23.32], [3.48, 8.333, 23.364], [8.659, 0.967, 19.142], [3.483, 0.647, 23.319], [3.572, 1.799, 18.944], [3.665, 4.107, 15.314], [6.585, 2.278, 16.424], [3.463, 4.771, 19.756], [5.233, 8.671, 21.556], [6.986, 3.092, 23.358], [5.233, 0.698, 21.362], [5.231, 7.189, 22.935], [1.265, 4.643, 17.53], [5.044, 5.401, 15.753], [4.984, 0.876, 15.318], [3.482, 4.528, 21.827], [1.731, 8.667, 21.553], [7.231, 4.768, 19.635], [8.733, 0.693, 21.363], [8.453, 8.01, 18.669], [6.98, 5.894, 23.298], [8.31, 6.921, 15.946], [-0.102, 8.743, 18.049], [-0.148, 4.686, 19.782], [2.365, 6.855, 15.264], [3.481, 3.09, 23.36], [7.133, 3.541, 17.866], [8.968, 7.952, 14.476], [2.899, 8.022, 16.84], [2.54, 3.987, 14.545], [4.617, -0.078, 16.225], [7.038, 4.879, 15.873], [3.622, 9.558, 15.925], [1.164, 1.657, 17.71], [2.676, 4.438, 13.224], [7.256, 8.349, 13.67], [8.694, 5.107, 17.431], [9.347, 0.218, 16.011], [7.219, 8.47, 19.101], [0.577, 7.831, 16.342], [1.06, 2.249, 12.33], [1.053, 7.161, 15.163], [8.018, 5.672, 16.35], [7.132, 9.803, 19.563], [0.627, 3.463, 11.828], [0.196, 7.005, 14.117], [6.221, 1.441, 15.44], [9.528, 1.494, 15.463], [9.404, 9.71, 15.131]]}, "notes_on_the_results": {"known_limit": "The melt's height was fixed by an assumed volume for each oxide, mostly near its crystal's, so the added thickness largely repeats that input, and says little about which volumes suit a glass. Also, the blank's own HfO₂ opens about two Si–O–Si bridges a cell, and leaves about four more oxygens on one Si, so a gain in bridges against the blank needn't mean that a layer makes any. "}, "run_times": ["melt and quench of 2 cells with the learned potential PET-MAD, 64 runs (164 atoms): 2,351 to 4,803 s each on 4 vCPUs (AMD EPYC, Intel Xeon).", "r²SCAN relaxation, 128 runs (164 atoms): 96 to 655 s each on 16 vCPUs (AMD EPYC, Intel Xeon).", "HSE06 single point, 4 runs (164 atoms): 414 to 902 s each on 16 vCPUs (AMD EPYC, Intel Xeon)."]}